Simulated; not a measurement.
{"series": "Responses to fields and strains: AlN with 4 B on cation sites and 4 X on cation sites, in a cell of 48 formula units, stress-free", "what_changes": "the element X", "about": "These values are gathered from the members' own records, and the series may have further members that aren't given here. A pair of members is compared in the methods that have both. The methods disagree on it if two put it in opposite orders, each by more than any stated margin, and it's otherwise too close to tell if one is within that margin. Signs are counted likewise. A percentage is null where the mean size is within the margin. Agreement between methods doesn't show that they're right.", "quantities": [{"quantity": "the wurtzite phase's static permittivity along c", "methods_and_checks": ["DFT, for one domain at 0 K, from structures that the learned potential PET-MAD proposed. Each functional has its own relaxations. Against measurements, the static permittivity of stress-free cells in r²SCAN+rVV10 had errors of −35 to +15% (9 values) in AlN and its alloys."], "members": [{"member": "Y", "r²SCAN+rVV10": 10.7, "r²SCAN": 10.71, "PBEsol": 11.6, "LDA": 11.22, "HSE06": 10.57}, {"member": "La", "r²SCAN+rVV10": 11.51, "r²SCAN": 11.55, "PBEsol": 12.28, "LDA": 12.0, "HSE06": 11.3}, {"member": "Lu", "r²SCAN+rVV10": 10.52, "r²SCAN": 10.59, "PBEsol": 11.09, "LDA": 10.79, "HSE06": 10.41}, {"member": "Gd", "r²SCAN+rVV10": 10.86, "r²SCAN": 10.87, "PBEsol": 11.61, "LDA": 11.34, "HSE06": 10.72}], "agreement": {"margin": 0.05, "all methods": {"on_each_member's_sign": {"agree": 4, "disagree": 0}, "on_each_pair's_order": {"agree": 5, "disagree": 0, "too_close_to_tell": 1}}, "r²SCAN against r²SCAN+rVV10": {"on_each_member's_sign": {"agree": 4, "disagree": 0}, "on_each_pair's_order": {"agree": 6, "disagree": 0}, "mean_difference": 0.0325, "mean_absolute_difference_as_percent_of_the_mean_size": 0.3, "mean_absolute_difference_in_changes_between_members_as_percent_of_their_mean_size": 6.7}, "PBEsol against r²SCAN+rVV10": {"on_each_member's_sign": {"agree": 4, "disagree": 0}, "on_each_pair's_order": {"agree": 5, "disagree": 0, "too_close_to_tell": 1}, "mean_difference": 0.748, "mean_absolute_difference_as_percent_of_the_mean_size": 6.9, "mean_absolute_difference_in_changes_between_members_as_percent_of_their_mean_size": 32.3}, "LDA against r²SCAN+rVV10": {"on_each_member's_sign": {"agree": 4, "disagree": 0}, "on_each_pair's_order": {"agree": 6, "disagree": 0}, "mean_difference": 0.44, "mean_absolute_difference_as_percent_of_the_mean_size": 4.0, "mean_absolute_difference_in_changes_between_members_as_percent_of_their_mean_size": 24.3}, "HSE06 against r²SCAN+rVV10": {"on_each_member's_sign": {"agree": 4, "disagree": 0}, "on_each_pair's_order": {"agree": 6, "disagree": 0}, "mean_difference": -0.147, "mean_absolute_difference_as_percent_of_the_mean_size": 1.4, "mean_absolute_difference_in_changes_between_members_as_percent_of_their_mean_size": 9.9}}}, {"quantity": "the wurtzite phase's e33, in C/m²", "methods_and_checks": ["DFT, for one domain at 0 K, from structures that the learned potential PET-MAD proposed. Each functional has its own relaxations. Against measurements, the constants e of stress-free cells in r²SCAN+rVV10 had errors of −13 to +24% (14 values) in AlN and its alloys."], "members": [{"member": "Y", "r²SCAN+rVV10": 1.72, "r²SCAN": 1.67, "PBEsol": 1.84, "LDA": 1.81, "HSE06": 1.75}, {"member": "La", "r²SCAN+rVV10": 1.68, "r²SCAN": 1.65, "PBEsol": 1.75, "LDA": 1.8, "HSE06": 1.69}, {"member": "Lu", "r²SCAN+rVV10": 1.6, "r²SCAN": 1.54, "PBEsol": 1.67, "LDA": 1.74, "HSE06": 1.62}, {"member": "Gd", "r²SCAN+rVV10": 1.7, "r²SCAN": 1.64, "PBEsol": 1.79, "LDA": 1.74, "HSE06": 1.73}], "agreement": {"margin": 0.015, "all methods": {"on_each_member's_sign": {"agree": 4, "disagree": 0}, "on_each_pair's_order": {"agree": 3, "disagree": 1, "too_close_to_tell": 2}}, "r²SCAN against r²SCAN+rVV10": {"on_each_member's_sign": {"agree": 4, "disagree": 0}, "on_each_pair's_order": {"agree": 5, "disagree": 0, "too_close_to_tell": 1}, "mean_difference": -0.05, "mean_absolute_difference_as_percent_of_the_mean_size": 3.0, "mean_absolute_difference_in_changes_between_members_as_percent_of_their_mean_size": 26.3}, "PBEsol against r²SCAN+rVV10": {"on_each_member's_sign": {"agree": 4, "disagree": 0}, "on_each_pair's_order": {"agree": 6, "disagree": 0}, "mean_difference": 0.0875, "mean_absolute_difference_as_percent_of_the_mean_size": 5.2, "mean_absolute_difference_in_changes_between_members_as_percent_of_their_mean_size": 44.7}, "LDA against r²SCAN+rVV10": {"on_each_member's_sign": {"agree": 4, "disagree": 0}, "on_each_pair's_order": {"agree": 3, "disagree": 1, "too_close_to_tell": 2}, "mean_difference": 0.0975, "mean_absolute_difference_as_percent_of_the_mean_size": 5.8, "mean_absolute_difference_in_changes_between_members_as_percent_of_their_mean_size": 86.8}, "HSE06 against r²SCAN+rVV10": {"on_each_member's_sign": {"agree": 4, "disagree": 0}, "on_each_pair's_order": {"agree": 6, "disagree": 0}, "mean_difference": 0.0225, "mean_absolute_difference_as_percent_of_the_mean_size": 1.3, "mean_absolute_difference_in_changes_between_members_as_percent_of_their_mean_size": 18.4}}}, {"quantity": "the wurtzite phase's d33 with its plane clamped, in pm/V", "methods_and_checks": ["DFT, for one domain at 0 K, from structures that the learned potential PET-MAD proposed. Each functional has its own relaxations. Against measurements, the constants d of stress-free cells in r²SCAN+rVV10 had errors of −22 to +28% (9 values) in AlN and its alloys."], "members": [{"member": "Y", "r²SCAN+rVV10": 5.24, "r²SCAN": 5.11, "PBEsol": 6.04, "LDA": 5.55, "HSE06": 5.39}, {"member": "La", "r²SCAN+rVV10": 5.17, "r²SCAN": 5.11, "PBEsol": 5.76, "LDA": 5.67, "HSE06": 5.23}, {"member": "Lu", "r²SCAN+rVV10": 4.68, "r²SCAN": 4.54, "PBEsol": 5.28, "LDA": 5.26, "HSE06": 4.78}, {"member": "Gd", "r²SCAN+rVV10": 5.18, "r²SCAN": 5.04, "PBEsol": 5.89, "LDA": 5.26, "HSE06": 5.33}], "agreement": {"margin": 0.05, "all methods": {"on_each_member's_sign": {"agree": 4, "disagree": 0}, "on_each_pair's_order": {"agree": 3, "disagree": 2, "too_close_to_tell": 1}}, "r²SCAN against r²SCAN+rVV10": {"on_each_member's_sign": {"agree": 4, "disagree": 0}, "on_each_pair's_order": {"agree": 4, "disagree": 0, "too_close_to_tell": 2}, "mean_difference": -0.117, "mean_absolute_difference_as_percent_of_the_mean_size": 2.3, "mean_absolute_difference_in_changes_between_members_as_percent_of_their_mean_size": 14.8}, "PBEsol against r²SCAN+rVV10": {"on_each_member's_sign": {"agree": 4, "disagree": 0}, "on_each_pair's_order": {"agree": 5, "disagree": 0, "too_close_to_tell": 1}, "mean_difference": 0.675, "mean_absolute_difference_as_percent_of_the_mean_size": 13.3, "mean_absolute_difference_in_changes_between_members_as_percent_of_their_mean_size": 43.8}, "LDA against r²SCAN+rVV10": {"on_each_member's_sign": {"agree": 4, "disagree": 0}, "on_each_pair's_order": {"agree": 3, "disagree": 1, "too_close_to_tell": 2}, "mean_difference": 0.367, "mean_absolute_difference_as_percent_of_the_mean_size": 7.3, "mean_absolute_difference_in_changes_between_members_as_percent_of_their_mean_size": 100.0}, "HSE06 against r²SCAN+rVV10": {"on_each_member's_sign": {"agree": 4, "disagree": 0}, "on_each_pair's_order": {"agree": 5, "disagree": 0, "too_close_to_tell": 1}, "mean_difference": 0.115, "mean_absolute_difference_as_percent_of_the_mean_size": 2.3, "mean_absolute_difference_in_changes_between_members_as_percent_of_their_mean_size": 18.9}}}, {"quantity": "the wurtzite phase's thickness coupling kt², in %", "methods_and_checks": ["DFT, for one domain at 0 K, from structures that the learned potential PET-MAD proposed. Each functional has its own relaxations. Against measurements, the coupling of stress-free cells in r²SCAN+rVV10 had errors of −4 to +94% (7 values) in AlN and its alloys."], "members": [{"member": "Y", "r²SCAN+rVV10": 8.7, "r²SCAN": 8.2, "PBEsol": 9.7, "LDA": 9.2, "HSE06": 9.2}, {"member": "La", "r²SCAN+rVV10": 7.9, "r²SCAN": 7.6, "PBEsol": 8.5, "LDA": 8.8, "HSE06": 8.1}, {"member": "Lu", "r²SCAN+rVV10": 7.4, "r²SCAN": 7.0, "PBEsol": 8.3, "LDA": 8.8, "HSE06": 7.7}, {"member": "Gd", "r²SCAN+rVV10": 8.4, "r²SCAN": 7.9, "PBEsol": 9.3, "LDA": 8.3, "HSE06": 8.8}], "agreement": {"margin": 0.15, "all methods": {"on_each_member's_sign": {"agree": 4, "disagree": 0}, "on_each_pair's_order": {"agree": 3, "disagree": 2, "too_close_to_tell": 1}}, "r²SCAN against r²SCAN+rVV10": {"on_each_member's_sign": {"agree": 4, "disagree": 0}, "on_each_pair's_order": {"agree": 6, "disagree": 0}, "mean_difference": -0.425, "mean_absolute_difference_as_percent_of_the_mean_size": 5.2, "mean_absolute_difference_in_changes_between_members_as_percent_of_their_mean_size": 15.9}, "PBEsol against r²SCAN+rVV10": {"on_each_member's_sign": {"agree": 4, "disagree": 0}, "on_each_pair's_order": {"agree": 6, "disagree": 0}, "mean_difference": 0.85, "mean_absolute_difference_as_percent_of_the_mean_size": 10.5, "mean_absolute_difference_in_changes_between_members_as_percent_of_their_mean_size": 27.3}, "LDA against r²SCAN+rVV10": {"on_each_member's_sign": {"agree": 4, "disagree": 0}, "on_each_pair's_order": {"agree": 3, "disagree": 2, "too_close_to_tell": 1}, "mean_difference": 0.675, "mean_absolute_difference_as_percent_of_the_mean_size": 9.0, "mean_absolute_difference_in_changes_between_members_as_percent_of_their_mean_size": 111.4}, "HSE06 against r²SCAN+rVV10": {"on_each_member's_sign": {"agree": 4, "disagree": 0}, "on_each_pair's_order": {"agree": 6, "disagree": 0}, "mean_difference": 0.35, "mean_absolute_difference_as_percent_of_the_mean_size": 4.3, "mean_absolute_difference_in_changes_between_members_as_percent_of_their_mean_size": 22.7}}}, {"quantity": "the wurtzite phase's C33, in GPa", "methods_and_checks": ["DFT, for one domain at 0 K, from structures that the learned potential PET-MAD proposed. Each functional has its own relaxations. Against measurements, the stiffness of stress-free cells in r²SCAN+rVV10 had errors of −16 to +14% (19 values) in AlN and its alloys."], "members": [{"member": "Y", "r²SCAN+rVV10": 328.0, "r²SCAN": 326.0, "PBEsol": 304.0, "LDA": 326.0, "HSE06": 325.0}, {"member": "La", "r²SCAN+rVV10": 325.0, "r²SCAN": 322.0, "PBEsol": 303.0, "LDA": 318.0, "HSE06": 323.0}, {"member": "Lu", "r²SCAN+rVV10": 341.0, "r²SCAN": 340.0, "PBEsol": 317.0, "LDA": 332.0, "HSE06": 338.0}, {"member": "Gd", "r²SCAN+rVV10": 327.0, "r²SCAN": 326.0, "PBEsol": 304.0, "LDA": 330.0, "HSE06": 324.0}], "agreement": {"margin": 1.5, "all methods": {"on_each_member's_sign": {"agree": 4, "disagree": 0}, "on_each_pair's_order": {"agree": 3, "disagree": 0, "too_close_to_tell": 3}}, "r²SCAN against r²SCAN+rVV10": {"on_each_member's_sign": {"agree": 4, "disagree": 0}, "on_each_pair's_order": {"agree": 5, "disagree": 0, "too_close_to_tell": 1}, "mean_difference": -1.75, "mean_absolute_difference_as_percent_of_the_mean_size": 0.5, "mean_absolute_difference_in_changes_between_members_as_percent_of_their_mean_size": 14.3}, "PBEsol against r²SCAN+rVV10": {"on_each_member's_sign": {"agree": 4, "disagree": 0}, "on_each_pair's_order": {"agree": 3, "disagree": 0, "too_close_to_tell": 3}, "mean_difference": -23.2, "mean_absolute_difference_as_percent_of_the_mean_size": 7.0, "mean_absolute_difference_in_changes_between_members_as_percent_of_their_mean_size": 14.3}, "LDA against r²SCAN+rVV10": {"on_each_member's_sign": {"agree": 4, "disagree": 0}, "on_each_pair's_order": {"agree": 5, "disagree": 0, "too_close_to_tell": 1}, "mean_difference": -3.75, "mean_absolute_difference_as_percent_of_the_mean_size": 1.6, "mean_absolute_difference_in_changes_between_members_as_percent_of_their_mean_size": 83.7}, "HSE06 against r²SCAN+rVV10": {"on_each_member's_sign": {"agree": 4, "disagree": 0}, "on_each_pair's_order": {"agree": 4, "disagree": 0, "too_close_to_tell": 2}, "mean_difference": -2.75, "mean_absolute_difference_as_percent_of_the_mean_size": 0.8, "mean_absolute_difference_in_changes_between_members_as_percent_of_their_mean_size": 6.1}}}]}